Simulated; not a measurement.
{"formula": "Fe2Pt2Cu3", "space_group": "C2/m", "property": "plasma frequency and Fermi velocity", "method": {"name": "r²SCAN", "program": "The DFT code and BoltzTraP2 26.3.1", "known_error": "In our tests on 28 metals, its plasma frequencies missed the measured ones by 13% in the median and were mostly too high, most of all in the magnets Fe and FeSn, at 1.7 and 2.6 times the measured."}, "notes": ["BoltzTraP2 interpolated the bands from 1675 irreducible k-points. The sums over the Fermi surface are at 300 K, without spin–orbit coupling. The plasma frequency is Drude's, unscreened. All electrons are taken to have one mean free path λ, which isn't calculated. Correlations that make electrons heavier are left out.", "These are the figures of the magnetic order that is given, and can change much with that order.", "The remaining notes are on the crystal's structure and ground state.", "r²SCAN puts the magnetic metals Cr, Fe and Co too low in energy beside many of their compounds, so one that has been made can seem unstable, most of all where that element is among its competing phases.", "r²SCAN can give a metal moments that are too large, or that the real one lacks, and can choose the wrong order."], "structure": {"cell": {"a": 8.243, "b": 3.686, "c": 6.023, "beta": 97.47}, "sites": [["Fe", "4i", 0.1427, 0, 0.4218], ["Pt", "4i", 0.4253, 0, 0.2816], ["Cu", "2a", 0, 0, 0], ["Cu", "4i", 0.2884, 0, 0.8654]], "relaxed_in": "r²SCAN", "starting_structure": "a calculated one from the Alexandria database"}, "values": {"plasma_frequency_eV": 5.35, "rms_fermi_velocity_1e5_m_per_s": 5.62, "resistivity_times_mean_free_path_1e-16_ohm_m2": 11.7, "lowest_plasma_frequency_eV": 5.24, "highest_plasma_frequency_eV": 5.42, "resistivity_times_mean_free_path_along_best_axis_1e-16_ohm_m2": 11.0, "resistivity_times_mean_free_path_along_worst_axis_1e-16_ohm_m2": 13.0, "spin_polarisation_of_current_percent": 59}, "ground_state": {"method": "r²SCAN", "program": "dft", "energy_above_hull_meV_per_atom": 54, "magnetic_order": "ferromagnetic"}, "notes_on_the_results": {"notes": ["The plasma frequency is 5.42 eV at 3° from the normal to the bc plane, 5.37 along b and 5.24 at 3° from c, with a root mean square of 5.35.", "The resistivity times λ is 11.0 × 10⁻¹⁶ Ω m² along b, 11.4 at 7° from the normal to the bc plane and 13.0 at 7° from c, with a harmonic mean of 11.7.", "The mean plasma frequency is 4.77 eV for the majority spin and 2.42 eV for the minority spin, which add in squares. In these sums the two spins have 0.14 and 0.31 states per eV and atom, with root-mean-square velocities of 9.00 and 3.06 × 10⁵ m/s. With one relaxation time, the current's spin polarisation is 59%, in favour of the majority spin."]}, "run_times": {"this_property": ["r²SCAN single point with band energies, 9 runs (7 atoms, 960 k-points, spin-polarised): from 20 s (bands at 419 k-points) to 28 s (bands at 320 k-points) on 16 vCPUs (AMD EPYC), summing to 3.6 min.", "BoltzTraP2, band interpolation and Boltzmann transport, 3 runs (7 atoms, 11 bands): from 20 s (224 irreducible k-points) to 35 s (1,675 irreducible k-points) on 4 vCPUs (Intel Xeon), summing to 75 s.", "Together these used 63 vCPU-minutes."]}}